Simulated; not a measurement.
{"formula": "C4H2ClF6N3O", "space_group": "P-1", "property": "Bader charges", "method": {"name": "r²SCAN+rVV10, with Bader's analysis of the density", "program": "our DFT code", "known_error": "In our tests on over 100 crystals, our DFT code's and VASP's mean charges of an element differed by 0.01 e in the median, and by about 0.3 e at most, in perchlorates, where our DFT code's match a calculation with all the electrons."}, "notes": ["Sites are numbered by element in the order of the structure's list, and are given only where an element's atoms differ by 0.05 e or more.", "A Bader charge is not an oxidation state: in a salt it's usually smaller, and in an alloy it also counts how the atoms share the space.", "Our own script averages the atoms' charges, and gives any maximum of the density on a bond between two like atoms of a non-metal or metalloid to those atoms.", "The remaining notes are on the crystal's structure and ground state.", "In a crystal of molecules, the gap in r²SCAN+rVV10 was typically 35 to 45% narrower than by G₀W₀ in our tests."], "caution": "The crystal's structure or ground state is in some doubt; see the notes after the results.", "values": {"mean_charges_e": {"C": 1.5, "H": 0.56, "O": -0.77, "N": -0.74, "Cl": -0.14, "F": -0.67}, "charges_of_unlike_sites_e": {"C1": 1.95, "C2": 0.88, "C3": 1.24, "C4": 1.95, "H1": 0.64, "H2": 0.48, "N1": -0.66, "N2": -0.73, "N3": -0.83}, "mean_basin_volumes_Å3": {"C": 4.8, "H": 2.8, "O": 16.0, "N": 12.9, "Cl": 29.4, "F": 14.8}}, "structure": {"cell": {"a": 4.798, "b": 6.788, "c": 12.941, "alpha": 76.82, "beta": 78.3, "gamma": 83.53}, "sites": [["C", "2i", 0.1541, 0.1558, 0.0777], ["C", "2i", 0.2939, 0.202, 0.163], ["C", "2i", 0.3253, 0.0582, 0.6378], ["C", "2i", 0.3536, 0.2761, 0.6415], ["H", "2i", 0.0377, 0.8241, 0.5264], ["H", "2i", 0.4316, 0.7595, 0.7001], ["O", "2i", 0.1572, 0.8216, 0.5806], ["N", "2i", 0.1726, 0.0274, 0.573], ["N", "2i", 0.4042, 0.0553, 0.2254], ["N", "2i", 0.4552, 0.9049, 0.7036], ["Cl", "2i", 0.3099, 0.4547, 0.1606], ["F", "2i", 0.0906, 0.7291, 0.9304], ["F", "2i", 0.0957, 0.9617, 0.1005], ["F", "2i", 0.2275, 0.4015, 0.5664], ["F", "2i", 0.2301, 0.316, 0.7378], ["F", "2i", 0.3239, 0.195, 0.9804], ["F", "2i", 0.3729, 0.6803, 0.376]], "relaxed_in": "r²SCAN+rVV10", "starting_structure": "a measured one from the Crystallography Open Database"}, "ground_state": {"method": "r²SCAN+rVV10", "program": "our DFT code", "energy_above_hull_meV_per_atom": 298, "magnetic_order": "none"}, "notes_on_the_results": {"notes": ["The remaining notes are on the crystal's structure and ground state.", "The crystal's relaxation moved far from the starting structure.", "Its volume ends 11% smaller and its cell's a ends 7% shorter than in the measured structure from which it began. The calculation leaves out thermal and zero-point expansion."]}, "run_times": {"this_property": ["Our DFT code, r²SCAN+rVV10 single point with Bader charges (34 atoms, 120 k-points): 25 s on 16 vCPUs (AMD EPYC)."]}}